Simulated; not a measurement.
{"formula": "Ca4MgZn5", "space_group": "P4/mmm", "property": "orbital make-up of the electronic states", "method": {"name": "r²SCAN, with Löwdin's projections of the states", "program": "our DFT code", "known_error": "In our tests on 61 crystals, our DFT code and VASP agreed within 0.05 eV on a centre and 1 point on a share nine times in ten, but another choice of orbitals often changes a share by 10 to 60% of itself, and typically moves a centre by 0.1 eV, or by 0.3 for an early metal's d and 0.7 for a metal's p."}, "notes": ["Our DFT code projects the states on free atoms' orbitals, made orthogonal by Löwdin's method, and our own script averages over energy, so counts and shares are approximate.", "A shell's centre is the mean energy of the middle 80% of its filled states, over all its element's atoms, and its marks are the means around their 10% and 90% points. Its count includes its share of the bonds, so a formally empty shell has one too.", "In our tests against measurement (in arXiv:1505.05245 and arXiv:2007.11150), r²SCAN put the d states of Zn and Cd 1.6 to 3.2 eV too high.", "Energies are from the Fermi level, and states are counted down to −17 eV. A shell may have gaps between its marks, so its centre is a mean and needn't be a level. Weight in a distant band can pull a mark far out, and the centre too.", "Densities of states are of both spins, and are converged to about 5%, except beside narrow peaks and in dips. Those at the Fermi level are averaged over about 0.1 eV, so beside a steep edge they take in its tail.", "The empty d shell of Ca is projected on for the shares, and not for the counts.", "The d shell of Ca is wide enough to take in part of the neighbours' states, so its weight at the Fermi level can be too high."], "caution": "Some of these results are doubtful; see the notes after them.", "values": {"filled_shells": {"Zn 3d": {"electrons_per_atom": 10.0, "centre_eV": -7.25, "lower_mark_eV": -7.5, "upper_mark_eV": -7.1}}, "states_at_the_fermi_level_per_eV_per_atom": 0.57, "mean_states_per_eV_per_atom_in_ranges_from_the_fermi_level": {"−1.5 to 0 eV": 0.5, "−0.3 to 0 eV": 0.56, "0 to 0.3 eV": 0.57, "0 to 1.5 eV": 0.46}, "shares_at_the_fermi_level_percent": {"Ca 3d": 45, "the rest": 54}, "states_at_the_fermi_level_per_eV_per_atom_of_its_element": {"Ca 3d": 0.64, "Zn 3d": 0.006}}, "structure": {"cell": {"a": 3.574, "c": 17.96}, "sites": [["Ca", "2g", 0, 0, 0.1891], ["Ca", "2g", 0, 0, 0.396], ["Mg", "1a", 0, 0, 0], ["Zn", "1d", 0.5, 0.5, 0.5], ["Zn", "2h", 0.5, 0.5, 0.0788], ["Zn", "2h", 0.5, 0.5, 0.2925]], "relaxed_in": "r²SCAN", "starting_structure": "a calculated one from the Alexandria database"}, "ground_state": {"method": "r²SCAN", "program": "our DFT code", "energy_above_hull_meV_per_atom": 71, "magnetic_order": "none"}, "notes_on_the_results": {"notes": ["Within 1.5 eV of the Fermi level the density of states, per eV and atom and averaged over about 0.1 eV, is highest (0.74) at −0.55 eV. It stays above half of that from −1.13 to +1.33 eV. Within 1.5 eV of the Fermi level it is lowest (0.27) at −1.40 eV.", "The rest of the states lies in shells that aren't named, such as most elements' outer s, or in no orbital, as between the atoms. At the Fermi level it is so large that the named shells are a poor description. Most metals' empty p shells aren't projected on, so their neighbours' counts and shares take in part of that weight."]}, "run_times": {"this_property": ["Our DFT code, r²SCAN single point with density of states, 2 runs (10 atoms, 300 k-points, 1,296-point k-mesh for the density of states): 18 s each on 16 vCPUs (AMD EPYC).", "Of these, the runs added for the analysis of the shells (methods run: r²SCAN) used 4.8 vCPU-minutes.", "Of these, the runs added for the analysis of the Fermi level (methods run: r²SCAN) used 4.8 vCPU-minutes.", "A calculation may also rest on runs that weren't added for it."]}}